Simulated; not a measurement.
{"title": "First ligand exchange, on zinc-blende ZnS(110), with one H₂S for each top Zn, a third of them split into SH and H: WF₆ binds at S–H and loses F as HF", "sort": "first ligand exchange", "process": "Steps of this sort occur in a precursor's half-cycle of atomic layer deposition. These molecules and this surface are one of many combinations that were calculated for comparison, and need not be a working process.", "equation": "S–H* + WF₆ → S–WF₅* + HF", "notation": "A star marks what is bound to the surface.", "surface": "zinc-blende ZnS(110), with one H₂S for each top Zn, a third of them split into SH and H", "molecules": ["WF₆, tungsten hexafluoride", "HF, hydrogen fluoride"], "series": [{"series": "on several surfaces: WF₆ binds at X–H and loses F as HF", "what_changes": "the surface", "here": "zinc-blende ZnS(110), with one H₂S for each top Zn, a third of them split into SH and H"}], "method": {"slab": "The slab was cut from the bulk crystal, with 5 atomic layers and a bare, relaxed back. The lowest 2 are held. The top's arrangement is the lowest in DFT of several that annealing with the learned potential PET-MAD-S proposed. The cell has r²SCAN+rVV10's own lattice constants. Its whole H₂S molecules would probably leave at the temperatures of deposition. For this record DFT relaxed all but the 24 held atoms of the slab's 78 (Zn₃₀H₁₂S₃₆), in a periodic cell of 11.39 by 10.74 Å at 90° (1.22 nm²) that is 27.5 Å high.", "dft": "Plane-wave PAW DFT in our DFT code, with a cutoff of 570 eV (around which the plane waves fade out), a 2×2 mesh of k-points shifted from Γ by 0.5 and 0.5 of a step, Gaussian smearing of 0.01 eV and a dipole correction. Each gas is one molecule in a box, at the same cutoff. Structures were converged on r²SCAN+rVV10's own forces, to 0.03 eV/Å unless a doubt says otherwise, by our optimiser, in which a learned potential only chooses the next point. Each energy is then a single point with a search for lower electronic states, magnetic ones included. The values in HSE06-D3(BJ), rev-vdW-DF2, RPBE and ωB97M-V are such single points on r²SCAN+rVV10's structures, and not those methods' own minima or saddles. RPBE has no dispersion term, so can put a state that dispersion binds, as it does a large adsorbed molecule, far too high.", "search": "Paths were searched with the potential PET-MAD (PET-MAD-S 1.6, learned from r²SCAN without spin), with D3(BJ) added. From 18 choices of reacting atoms it relaxed 282 poses with the bonds half made, tried to climb from 33 of them to saddles, and drove the bonds from 20 other starts, and found 34 paths, repeats included. The choices were of these sorts: at an SH₂ bonded to one Zn, with that group's own hydrogen; at an SH bonded to one Zn, with that group's own hydrogen; at an SH bonded to three Zn, with that group's own hydrogen; at an S atom bonded to three Zn, with the proton of a neighbour, an SH₂ bonded to one Zn; at an SH₂ bonded to one Zn, with that group's own hydrogen, from a start that also touches an S atom bonded to three Zn; at an SH bonded to one Zn, with that group's own hydrogen, from a start that also touches an SH₂ bonded to one Zn; at an SH₂ bonded to one Zn, with that group's own hydrogen, from a start that also touches an SH bonded to one Zn; at an SH bonded to one Zn, with that group's own hydrogen, from a start that also touches an S atom bonded to three Zn. A second learned potential made 184 further searches for saddles and relaxed 200 poses of the adsorbed gas. 9 of the lowest paths were then tried in DFT. The record gives one that runs downhill from the gas if there is one, and otherwise the lowest, preferring those without side reactions. Each saddle has a negative curvature in DFT, and was followed down on both sides. A lower path, or another reaction altogether, may exist. Any barrier between the gas and the path's start wasn't searched for in DFT.", "zero_point_terms": "They are harmonic, from the vibrations of 10 atoms at and around the reacting bonds, with all the others held. Each is for r²SCAN+rVV10's own states, and needn't suit a method whose value is between others.", "warnings": "The optimiser's points go through the program's interface for dynamics, which can warn of a trajectory's energy whenever the search jumps to an unrelated structure. A real change of electronic state at a given structure shows against its single point, and is then listed as a doubt."}, "known_errors": ["This sort of step missed our check against measurements. Against 4 measured apparent activation energies, of silanes with silica's OH and of water with Al–CH₃, with zero-point terms added, r²SCAN+rVV10 was off by 0.27 eV on average (31% of their mean size), and too low in 2. On the same structures the error was 0.26 eV (30%) in HSE06-D3(BJ), 0.28 eV (33%) in rev-vdW-DF2, 0.48 eV (56%) in RPBE. Of 5 differences over 0.3 eV between those cases, r²SCAN+rVV10 had the right sign in 3, and was off by 0.45 eV (55%) on average. One reference was measured in supercritical CO₂, and one is our slope through two measured rates. No barrier of a metal precursor, or on a nitride, was checked. As a rough test of energies, one molecule's ligand exchanges in r²SCAN+rVV10 released this share of a whole cycle's measured heat, which includes the film's condensation: 72% for Al₂O₃.", "In 97 random steps of this kind, searched with one potential, a second search with twice the tries found a path more than 0.1 eV lower, or one with no barrier, in 16, where barriers averaged 0.9 eV. Three slower ones hadn't ended, and neither search can find a mechanism that wasn't among its routes.", "On our structures, mostly of non-metals, VASP's single points repeated 133 of r²SCAN+rVV10's barriers to 0.008 eV on average (1% of their mean size), and 159 reaction energies to 0.012 eV (1%). A finer k-mesh moved such values by under 0.01 eV on average (under 1%), and by 0.17 eV at most.", "Energies are electronic ones, extrapolated to no smearing, with no zero-point, thermal or entropy terms and no spin–orbit coupling. They hold for this slab and coverage, and the slab's size wasn't varied for this case."], "reacting_bonds": {"site_and_mechanism": "at an SH bonded to one Zn, with that group's own hydrogen", "bonds_to_form": ["H64–F80", "W79–S63"], "bonds_to_break": ["S63–H64"], "bonds_free_to_break_or_stay": ["W79–F80"]}, "outcome": "One saddle was found on the path.", "values": [{"quantity": "barrier", "definition": "The energy of the saddle less that of the path's start.", "eV": {"r²SCAN+rVV10": 0.91, "HSE06-D3(BJ)": 0.96, "rev-vdW-DF2": 0.88, "RPBE": 0.91, "ωB97M-V": 1.07}, "agreement": "The slab's 4 methods with dispersion span 0.19 eV, or 21% of r²SCAN+rVV10's value.", "zero_point_term_to_add_eV": {"r²SCAN+rVV10": -0.07}}, {"quantity": "saddle's energy from the gas", "definition": "The energy of the saddle less that of the reactants apart. It's negative where the saddle lies below the gas's level.", "eV": {"r²SCAN+rVV10": 0.59, "HSE06-D3(BJ)": 0.62, "rev-vdW-DF2": 0.73, "RPBE": 1.58, "ωB97M-V": 0.74}, "agreement": "The slab's 4 methods with dispersion agree on the sign, and span 0.15 eV, or 25% of r²SCAN+rVV10's value. RPBE, without dispersion, has the same sign as r²SCAN+rVV10.", "zero_point_term_to_add_eV": {"r²SCAN+rVV10": -0.02}}, {"quantity": "reverse barrier", "definition": "The energy of the saddle less that of the path's end.", "eV": {"r²SCAN+rVV10": 0.91, "HSE06-D3(BJ)": 1.08, "rev-vdW-DF2": 0.96, "RPBE": 1.09, "ωB97M-V": 1.0}, "agreement": "The slab's 4 methods with dispersion span 0.17 eV, or 19% of r²SCAN+rVV10's value.", "zero_point_term_to_add_eV": {"r²SCAN+rVV10": -0.06}}, {"quantity": "largest rise", "definition": "Each method's own largest rise from one state to a later one, between the reactants and the products, among the states that it calculated. In r²SCAN+rVV10 it's from the path's start to the saddle.", "eV": {"r²SCAN+rVV10": 0.91, "HSE06-D3(BJ)": 0.96, "rev-vdW-DF2": 0.88, "RPBE": 1.58, "ωB97M-V": 1.07}, "agreement": "The slab's 4 methods with dispersion span 0.19 eV, or 21% of r²SCAN+rVV10's value.", "zero_point_term_to_add_eV": {"r²SCAN+rVV10": -0.07}}, {"quantity": "adsorption energy", "definition": "The energy of the path's start less that of the reactants apart. It's negative where the gas binds, before it reacts. Only places near the reacting sites were searched.", "eV": {"r²SCAN+rVV10": -0.33, "HSE06-D3(BJ)": -0.34, "rev-vdW-DF2": -0.15, "RPBE": 0.67, "ωB97M-V": -0.33}, "agreement": "The slab's 4 methods with dispersion agree on the sign, and span 0.19 eV, or 58% of r²SCAN+rVV10's value. RPBE, without dispersion, has the opposite sign to r²SCAN+rVV10.", "zero_point_term_to_add_eV": {"r²SCAN+rVV10": 0.05}}, {"quantity": "reaction energy", "definition": "The energy of the products apart less that of the reactants apart. It's negative where the step releases energy. The surface after was relaxed from this path's end, and may not be in its lowest form.", "eV": {"r²SCAN+rVV10": 0.07, "HSE06-D3(BJ)": -0.16, "rev-vdW-DF2": 0.08, "RPBE": 0.51, "ωB97M-V": 0.07}, "agreement": "The slab's 4 methods with dispersion disagree on the sign, and span 0.24 eV. RPBE, without dispersion, has the same sign as r²SCAN+rVV10.", "zero_point_term_to_add_eV": {"r²SCAN+rVV10": -0.02}}, {"quantity": "reaction energy before anything leaves", "definition": "The energy of the path's end less that of the reactants apart.", "eV": {"r²SCAN+rVV10": -0.32, "HSE06-D3(BJ)": -0.47, "rev-vdW-DF2": -0.23, "RPBE": 0.5, "ωB97M-V": -0.26}, "agreement": "The slab's 4 methods with dispersion agree on the sign, and span 0.24 eV, or 75% of r²SCAN+rVV10's value. RPBE, without dispersion, has the opposite sign to r²SCAN+rVV10.", "zero_point_term_to_add_eV": {"r²SCAN+rVV10": 0.04}}, {"quantity": "desorption energy of what leaves", "definition": "The energy of the products apart less that of the path's end. It includes the surface's relaxation afterwards, and no barrier to it was searched for.", "eV": {"r²SCAN+rVV10": 0.39, "HSE06-D3(BJ)": 0.31, "rev-vdW-DF2": 0.31, "RPBE": 0.02, "ωB97M-V": 0.33}, "agreement": "The slab's 4 methods with dispersion agree on the sign, and span 0.08 eV, or 21% of r²SCAN+rVV10's value.", "zero_point_term_to_add_eV": {"r²SCAN+rVV10": -0.06}}], "rate_constants": {"about": "log₁₀ of rates in s⁻¹ over one saddle at one site, by harmonic transition-state theory. Each takes its method's energies, and r²SCAN+rVV10's quantum vibrations of the atoms that the zero-point terms cover, with those under 50 cm⁻¹ raised to that. The spread is that of the methods with dispersion. It isn't the whole error, since tunnelling, other paths, anharmonic motion and the other atoms' entropy are left out. None is given where a barrier is too low for the theory, or from a molecule that the method binds by under 3kT. They haven't been checked against measurements, and aren't rates of growth or etching.", "tables": [{"of": "From the gas over the saddle. It's for a free site and an ideal gas at 1 Torr, and holds while adsorbed molecules mostly desorb again. None is given where they would mostly fill the site.", "rates": [{"celsius": 100, "log10_per_second": {"r²SCAN+rVV10": -7.6, "HSE06-D3(BJ)": -8.0, "rev-vdW-DF2": -9.5, "RPBE": -21.0, "ωB97M-V": -9.6}, "spread_in_decades": 2.0}, {"celsius": 200, "log10_per_second": {"r²SCAN+rVV10": -5.8, "HSE06-D3(BJ)": -6.2, "rev-vdW-DF2": -7.4, "RPBE": -16.5, "ωB97M-V": -7.5}, "spread_in_decades": 1.7}, {"celsius": 300, "log10_per_second": {"r²SCAN+rVV10": -4.7, "HSE06-D3(BJ)": -5.0, "rev-vdW-DF2": -6.0, "RPBE": -13.5, "ωB97M-V": -6.1}, "spread_in_decades": 1.4}, {"celsius": 400, "log10_per_second": {"r²SCAN+rVV10": -3.9, "HSE06-D3(BJ)": -4.1, "rev-vdW-DF2": -5.0, "RPBE": -11.3, "ωB97M-V": -5.0}, "spread_in_decades": 1.1}]}, {"of": "From the path's start over the saddle. The molecule can desorb instead, so this doesn't rank gases by how readily they react.", "rates": [{"celsius": 100, "log10_per_second": {"r²SCAN+rVV10": 1.2, "HSE06-D3(BJ)": 0.5, "rev-vdW-DF2": 1.6, "RPBE": null, "ωB97M-V": -0.9}, "spread_in_decades": 2.5}, {"celsius": 200, "log10_per_second": {"r²SCAN+rVV10": 3.6, "HSE06-D3(BJ)": 3.1, "rev-vdW-DF2": null, "RPBE": null, "ωB97M-V": 2.0}}, {"celsius": 300, "log10_per_second": {"r²SCAN+rVV10": 5.2, "HSE06-D3(BJ)": 4.8, "rev-vdW-DF2": null, "RPBE": null, "ωB97M-V": 3.9}}, {"celsius": 400, "log10_per_second": {"r²SCAN+rVV10": 6.3, "HSE06-D3(BJ)": 6.0, "rev-vdW-DF2": null, "RPBE": null, "ωB97M-V": 5.2}}]}, {"of": "Backwards from the path's end over the saddle. The molecule can desorb instead, so this doesn't rank gases by how readily they react.", "rates": [{"celsius": 100, "log10_per_second": {"r²SCAN+rVV10": -0.2, "HSE06-D3(BJ)": -2.6, "rev-vdW-DF2": -0.9, "RPBE": null, "ωB97M-V": -1.5}, "spread_in_decades": 2.4}, {"celsius": 200, "log10_per_second": {"r²SCAN+rVV10": 2.1, "HSE06-D3(BJ)": 0.2, "rev-vdW-DF2": 1.6, "RPBE": null, "ωB97M-V": 1.1}, "spread_in_decades": 1.9}, {"celsius": 300, "log10_per_second": {"r²SCAN+rVV10": 3.6, "HSE06-D3(BJ)": 2.1, "rev-vdW-DF2": 3.2, "RPBE": null, "ωB97M-V": 2.8}, "spread_in_decades": 1.5}, {"celsius": 400, "log10_per_second": {"r²SCAN+rVV10": 4.7, "HSE06-D3(BJ)": 3.4, "rev-vdW-DF2": 4.3, "RPBE": null, "ωB97M-V": 4.0}, "spread_in_decades": 1.3}]}]}, "notes": ["The search met a form of the surface 0.06 eV below the one that it began from, and energies count from the lower. A state that doesn't share that form may be too high by about as much.", "A separate search over sites and conformers found no product of this equation alone that lies more than 0.05 eV below this path's."], "states": {"about": "All of these are r²SCAN+rVV10's, unless a key names another method. An atom's number is its place in the cell, and a bonded neighbour is any atom within about 1.3 times the sum of the covalent radii, which at a saddle can be a mere contact. Energies count from the surface before the step, with any arriving gas far away. An imaginary wavenumber is from DFT's curvature along a direction that the optimiser's model gave, so its size is a lower limit. Stiff vibrations are the harmonic ones above 1300 cm⁻¹, of the atoms around the reacting bonds alone. A slab's gap and edges are those of the whole thin slab at its k-points, surface states and underside included, so they aren't the material's own. Those points omit Γ, so they can overstate even the slab's gap, and serve only to compare states. Where a molecule has no bound empty level, its LUMO is a state of its box. The dipole is the whole cell's, and is positive where its positive end is on top.", "in_order": [{"state": "the surface before the step", "is": "a minimum", "lengths_Å": {"S63–H64": 1.35}, "stiff_vibrations_per_cm": [2582], "bonded_neighbours_Å": {"S63": "H64 1.35, Zn50 2.27", "H64": "S63 1.35"}, "bader_charges_e": {"S63": -0.52, "H64": 0.0}, "gap_eV": {"r²SCAN+rVV10": 3.69, "HSE06-D3(BJ)": 4.39}, "band_edges_from_the_vacuum_eV": {"r²SCAN+rVV10": {"highest_filled": -5.94, "lowest_empty": -2.25}, "HSE06-D3(BJ)": {"highest_filled": -6.4, "lowest_empty": -2.01}}, "dipole_e_Å": 0.39}, {"state": "the arriving gas", "is": "a molecule of WF₆", "lengths_Å": {"W79–F80": 1.84}, "bonded_neighbours_Å": {"W79": "F85 1.84, F84 1.84, F83 1.84, F80 1.84, F81 1.84, F82 1.84", "F80": "W79 1.84"}, "bader_charges_e": {"W79": 3.51, "F80": -0.58}, "homo_lumo_gap_eV": {"r²SCAN+rVV10": 5.94, "HSE06-D3(BJ)": 7.39}}, {"state": "the path's start", "is": "a minimum", "energy_eV": -0.33, "lengths_Å": {"H64–F80": 2.63, "W79–S63": 2.67, "S63–H64": 1.35, "W79–F80": 1.88}, "stiff_vibrations_per_cm": [2578], "bonded_neighbours_Å": {"S63": "H64 1.35, Zn50 2.32, W79 2.67", "H64": "S63 1.35", "W79": "F85 1.85, F81 1.86, F83 1.86, F82 1.88, F80 1.88, F84 1.89, S63 2.67", "F80": "W79 1.88"}, "bader_charges_e": {"S63": -0.44, "H64": 0.04, "W79": 3.36, "F80": -0.64, "sum over the atoms from the gas": -0.32}, "gap_eV": {"r²SCAN+rVV10": 1.87, "HSE06-D3(BJ)": 2.66}, "dipole_e_Å": -0.09}, {"state": "the saddle", "is": "a saddle", "energy_eV": 0.59, "lengths_Å": {"H64–F80": 1.14, "W79–S63": 2.5, "S63–H64": 1.61, "W79–F80": 2.2}, "angles_deg": {"S63–H64–F80": 137, "W79–F80–H64": 87, "H64–S63–W79": 69, "F80–W79–S63": 66}, "imaginary_wavenumber_per_cm": 410, "stiff_vibrations_per_cm": [1437], "bonded_neighbours_Å": {"S63": "H64 1.61, Zn50 2.33, W79 2.50", "H64": "F80 1.14, S63 1.61", "W79": "F83 1.84, F81 1.85, F85 1.85, F82 1.87, F84 1.88, F80 2.20, S63 2.50", "F80": "H64 1.14, W79 2.20"}, "bader_charges_e": {"S63": -0.82, "H64": 0.53, "W79": 3.25, "F80": -0.68}, "gap_eV": {"r²SCAN+rVV10": 1.45, "HSE06-D3(BJ)": 2.24}, "dipole_e_Å": 0.01}, {"state": "the path's end", "is": "a minimum", "energy_eV": -0.32, "lengths_Å": {"H64–F80": 0.95, "W79–S63": 2.27, "S63–H64": 3.15, "W79–F80": 4.31}, "stiff_vibrations_per_cm": [3437], "bonded_neighbours_Å": {"S63": "W79 2.27, Zn50 2.35", "H64": "F80 0.95", "W79": "F82 1.85, F83 1.85, F81 1.86, F85 1.88, F84 1.89, S63 2.27", "F80": "H64 0.95"}, "bader_charges_e": {"S63": -0.83, "H64": 0.69, "W79": 3.19, "F80": -0.76}, "gap_eV": {"r²SCAN+rVV10": 1.8, "HSE06-D3(BJ)": 2.51}, "dipole_e_Å": -0.27}, {"state": "the surface after the step", "is": "a minimum", "lengths_Å": {"W79–S63": 2.26}, "bonded_neighbours_Å": {"S63": "W79 2.26, Zn50 2.35", "W79": "F82 1.85, F83 1.86, F81 1.86, F85 1.88, F84 1.89, S63 2.26"}, "bader_charges_e": {"S63": -0.82, "W79": 3.18}, "gap_eV": {"r²SCAN+rVV10": 1.73, "HSE06-D3(BJ)": 2.43}, "band_edges_from_the_vacuum_eV": {"r²SCAN+rVV10": {"highest_filled": -6.69, "lowest_empty": -4.97}, "HSE06-D3(BJ)": {"highest_filled": -7.18, "lowest_empty": -4.75}}, "dipole_e_Å": -0.12}, {"state": "the leaving gas", "is": "a molecule of HF", "lengths_Å": {"H64–F80": 0.92}, "stiff_vibrations_per_cm": [4095], "bonded_neighbours_Å": {"H64": "F80 0.92", "F80": "H64 0.92"}, "bader_charges_e": {"H64": 0.72, "F80": -0.72}, "homo_lumo_gap_eV": {"r²SCAN+rVV10": 9.73, "HSE06-D3(BJ)": 10.74}}]}, "structures": {"about": "Positions in Å of the reacting groups and the atoms that hold them, with the vacuum along +z. The slab is periodic in its plane, so two bonded atoms may be printed a cell apart. The minima and saddles are r²SCAN+rVV10's.", "the path's start": "Zn50 3.58 5.38 13.72; S63 3.44 6.80 15.56; H64 4.50 7.61 15.38; W79 3.81 5.49 17.86; F80 5.13 6.84 17.82; F81 3.82 3.76 18.52; F82 2.37 4.73 16.93; F83 2.48 6.73 18.25; F84 5.11 4.69 16.74; F85 4.15 5.74 19.67", "the saddle": "Zn50 3.60 5.37 13.73; S63 3.41 6.76 15.59; H64 4.59 7.32 16.53; W79 3.61 5.42 17.68; F80 4.99 7.13 17.58; F81 3.47 3.65 18.22; F82 1.95 4.88 17.02; F83 2.60 6.71 18.51; F84 5.11 4.74 16.77; F85 4.57 5.49 19.26", "the path's end": "Zn50 3.58 5.36 13.71; S63 3.66 6.82 15.54; H64 5.60 9.27 15.86; W79 3.79 5.63 17.47; F80 5.69 9.45 16.79; F81 2.41 4.49 16.96; F82 2.60 6.70 18.39; F83 5.17 6.64 18.20; F84 5.11 4.51 16.72; F85 3.93 4.50 18.96"}, "run_times": ["search for the step's paths with the learned potential PET-MAD and D3(BJ) (85 atoms): 5,225 s on 16 vCPUs (AMD EPYC).", "first guesses at the step's saddles with the learned potential PET-MAD and D3(BJ) (85 atoms): 306 s on 16 vCPUs (AMD EPYC).", "searches for saddles and their ends with a learned potential, and not DFT, 3 runs (85 atoms): 35 to 470 s each on one shared H100.", "turning groups about their bonds, with no energies: 4 s on 4 vCPUs (AMD EPYC).", "relaxations with a learned potential, and not DFT, 2 runs (83 to 85 atoms): 40 s each on one shared H100.", "checks of the proposed structures with the learned potential PET-MAD and D3(BJ), 2 runs (85 atoms): 28 to 264 s each on 8 vCPUs (AMD EPYC, Intel Xeon).", "r²SCAN+rVV10 relaxation in our DFT code, with the learned potential PET-MAD choosing the steps, 11 runs (78 to 85 atoms): 57 to 310 s each on 16 vCPUs (AMD EPYC, Intel Xeon).", "r²SCAN+rVV10 single point in our DFT code, with a search for lower electronic states, 14 runs (78 to 85 atoms): 122 to 579 s each on 16 vCPUs (AMD EPYC, Intel Xeon).", "r²SCAN+rVV10 relaxation of a molecule in our DFT code, with the learned potential PET-MAD choosing the steps, 2 runs (2 to 7 atoms): 19 to 43 s each on 8 vCPUs (AMD EPYC, Intel Xeon).", "r²SCAN+rVV10 single point of a molecule in our DFT code, with a search for lower electronic states, 2 runs (2 to 7 atoms): 21 to 31 s each on 8 vCPUs (AMD EPYC, AMD EPYC 9755).", "r²SCAN+rVV10 search for saddles and their ends in our DFT code, with the learned potential PET-MAD choosing the steps (85 atoms): 1,991 s on 16 vCPUs (AMD EPYC).", "search for the lowest product with the learned potential PET-MAD and D3(BJ) (85 atoms): 480 s on 16 vCPUs (AMD EPYC).", "rev-vdW-DF2 single point of a molecule in our DFT code, with a search for lower electronic states, 2 runs (2 to 7 atoms): 14 to 20 s each on 8 vCPUs (AMD EPYC, AMD EPYC 9755).", "RPBE single point of a molecule in our DFT code, with a search for lower electronic states, 2 runs (2 to 7 atoms): 7 to 11 s each on 8 vCPUs (AMD EPYC).", "HSE06-D3(BJ) single point of a molecule in our DFT code, with a search for lower electronic states (7 atoms): 12 s on one H200.", "ωB97M-V single point of a molecule in our DFT code, with a search for lower electronic states (7 atoms): 14 s on one H200.", "HSE06-D3(BJ) single point of a molecule in our DFT code, with a search for lower electronic states (2 atoms): 48 s on 8 vCPUs (Intel Xeon).", "ωB97M-V single point of a molecule in our DFT code, with a search for lower electronic states (2 atoms): 105 s on 8 vCPUs (Intel Xeon).", "rev-vdW-DF2 single point in our DFT code, with a search for lower electronic states (78 atoms): 208 s on 16 vCPUs (Intel Xeon).", "RPBE single point in our DFT code, with a search for lower electronic states (78 atoms): 75 s on 16 vCPUs (AMD EPYC).", "HSE06-D3(BJ) single point in our DFT code, with a search for lower electronic states (78 atoms): 574 s on 16 vCPUs (AMD EPYC).", "a run of our DFT code that needed more memory (78 atoms): 1,059 s on 16 vCPUs (AMD EPYC).", "ωB97M-V single point in our DFT code, with a search for lower electronic states (78 atoms): 67 s on one H100.", "rev-vdW-DF2 single points on 4 structures in our DFT code, with a search for lower electronic states (85 atoms): 297 s on 16 vCPUs (AMD EPYC).", "RPBE single points on 4 structures in our DFT code, with a search for lower electronic states (85 atoms): 222 s on 16 vCPUs (AMD EPYC).", "HSE06-D3(BJ) single points on 4 structures in our DFT code, with a search for lower electronic states (85 atoms): 6,655 s on 16 vCPUs (Intel Xeon).", "ωB97M-V single points on 4 structures in our DFT code, with a search for lower electronic states (85 atoms): 284 s on one H100.", "r²SCAN+rVV10 force constants by finite differences in our DFT code, 5 runs (78 to 85 atoms): 546 to 2,117 s each on 16 vCPUs (AMD EPYC, Intel Xeon).", "r²SCAN+rVV10 force constants by finite differences in our DFT code, 2 runs (2 to 7 atoms): 57 to 131 s each on 8 vCPUs (AMD EPYC, Intel Xeon)."]}